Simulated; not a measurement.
{"formula": "CaAg6F12", "space_group": "P1", "property": "Bader charges", "method": {"name": "r²SCAN, with Bader's analysis of the density", "program": "our DFT code", "known_error": "In our tests on over 100 crystals, our DFT code's and VASP's mean charges of an element differed by 0.01 e in the median, and by about 0.3 e at most, in perchlorates, where our DFT code's match a calculation with all the electrons."}, "notes": ["Sites are numbered by element in the order of the structure's list, and are given only where an element's atoms differ by 0.05 e or more.", "A Bader charge is not an oxidation state: in a salt it's usually smaller, and in an alloy it also counts how the atoms share the space.", "Our own script averages the atoms' charges, and gives any maximum of the density on a bond between two like atoms of a non-metal or metalloid to those atoms.", "The remaining notes are on the crystal's structure and ground state.", "The crystal's structure is within 0.1 Å of space group P-1.", "r²SCAN can choose the wrong magnetic order, or give one to a crystal that really has none."], "caution": "The crystal's structure or ground state is in some doubt; see the notes after the results.", "structure": {"cell": {"a": 6.473, "b": 6.714, "c": 7.047, "alpha": 99.91, "beta": 99.01, "gamma": 103.01}, "sites": [["Ag", "1a", 0, 0, 0], ["Ag", "1a", 0.0827, 0.2409, 0.5606], ["Ag", "1a", 0.304, 0.5754, 0.0847], ["Ag", "1a", 0.5128, 0.1166, 0.2874], ["Ag", "1a", 0.7304, 0.4552, 0.811], ["Ag", "1a", 0.8181, 0.6992, 0.3748], ["Ca", "1a", 0.4081, 0.8475, 0.6866], ["F", "1a", 0.042, 0.7168, 0.0815], ["F", "1a", 0.0814, 0.9017, 0.5936], ["F", "1a", 0.2191, 0.2081, 0.2596], ["F", "1a", 0.299, 0.5397, 0.78], ["F", "1a", 0.4041, 0.6829, 0.3874], ["F", "1a", 0.415, 0.0167, 0.9838], ["F", "1a", 0.52, 0.1529, 0.592], ["F", "1a", 0.6007, 0.4914, 0.1129], ["F", "1a", 0.737, 0.799, 0.7822], ["F", "1a", 0.7868, 0.9888, 0.2921], ["F", "1a", 0.8487, 0.4387, 0.4873], ["F", "1a", 0.9696, 0.2631, 0.8943]], "relaxed_in": "r²SCAN", "starting_structure": "a calculated one from the Alexandria database"}, "values": {"mean_charges_e": {"Ag": 1.11, "Ca": 1.68, "F": -0.7}, "charges_of_unlike_sites_e": {"Ag1": 1.21, "Ag2": 0.93, "Ag3": 1.22, "Ag4": 1.21, "Ag5": 0.93, "Ag6": 1.19, "F1": -0.67, "F2": -0.73, "F3": -0.65, "F4": -0.72, "F5": -0.74, "F6": -0.74, "F7": -0.72, "F8": -0.65, "F9": -0.73, "F10": -0.68, "F11": -0.68, "F12": -0.68}, "mean_basin_volumes_Å3": {"Ag": 17.4, "Ca": 11.6, "F": 14.3}}, "ground_state": {"method": "r²SCAN", "program": "our DFT code", "energy_above_hull_meV_per_atom": 44, "magnetic_order": "ferrimagnetic"}, "notes_on_the_results": {"notes": ["The remaining notes are on the crystal's structure and ground state.", "The crystal's relaxation moved far from the starting structure.", "The crystal's relaxation began in space group R-3 with 19 atoms in the primitive cell, and didn't keep that symmetry.", "Without a U, the gap in r²SCAN of a compound with moments on an open d shell can be several times too narrow."]}, "run_times": {"this_property": ["Our DFT code, r²SCAN single point with Bader charges (19 atoms, 144 k-points, spin-polarised): 1.8 min on 16 vCPUs (AMD EPYC)."]}}